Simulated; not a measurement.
{"formula": "Li4TaNb3O12", "space_group": "R3", "property": "point defect", "of": {"defect": "Ta on Nb's site", "site": ["Nb", "3a", 0, 0, 0.1076]}, "method": {"name": "HSE06 supercell at one k-point, with the atoms relaxed from where r²SCAN left them after a search in PBEsol, and corrected for its size, with r²SCAN's changes of energy in a larger supercell of 220 atoms", "program": "VASP 6.6.1, with our DFT code for the band gap and the permittivities, and pydefect 0.10.1 for the correction", "known_error": "This sort of defect wasn't checked systematically, but donors' levels deeper than 0.1 eV were 0.3 eV from measured ones on average, and anion vacancies' 0.5 eV; those tests had no larger supercell and no relaxation in the hybrid."}, "notes": ["Where Ta has a partly filled d or f shell, its levels are less sure, since its starting structures and spins are r²SCAN's, and a hybrid too can misplace such a shell.", "The remaining notes are on the crystal's structure and ground state.", "In a wide-gap oxide of Ti, V, Nb, Ta, Mo or W, the gap in r²SCAN is typically 0 to 15% below the measured edge of absorption, by our tests."], "caution": "Some of these results are doubtful; see the notes after them.", "structure": {"cell": {"a": 5.137, "c": 27.725}, "sites": [["Li", "3a", 0, 0, 0], ["Li", "3a", 0, 0, 0.248], ["Li", "3a", 0, 0, 0.4984], ["Li", "3a", 0, 0, 0.7486], ["Ta", "3a", 0, 0, 0.3573], ["Nb", "3a", 0, 0, 0.1076], ["Nb", "3a", 0, 0, 0.6077], ["Nb", "3a", 0, 0, 0.8577], ["O", "9b", 0.0099, 0.3783, 0.4732], ["O", "9b", 0.0105, 0.6318, 0.723], ["O", "9b", 0.0101, 0.6316, 0.2232], ["O", "9b", 0.0108, 0.3799, 0.9732]], "relaxed_in": "r²SCAN", "starting_structure": "an ordered model of a disordered alloy, made by putting other elements into a structure from the Materials Project or the Crystallography Open Database and relaxing it with the learned potential PET-OMat"}, "values": {"host_band_gap_eV": 5.11, "stable_charges": [4, 2, 0], "transition_levels": [{"charges": "+4/+2", "above_valence_band_eV": 0.94, "below_conduction_band_eV": 4.18}, {"charges": "+2/0", "above_valence_band_eV": 0.99, "below_conduction_band_eV": 4.13}]}, "ground_state": {"method": "r²SCAN", "program": "our DFT code", "energy_above_hull_meV_per_atom": 1, "magnetic_order": "none"}, "notes_on_the_results": {"notes": ["Charges from +4 to −2 were calculated, in a supercell of 80 atoms whose images lie 10.3 Å apart. There, at one mean-value k-point, away from Γ, VASP relaxed 116 defect structures with PBEsol, and then, with r²SCAN, the best at each charge that the defect held. A relaxation stops, often at its first step in the second functional, once it is predicted to gain under 4 meV more in the first or 8 meV in the second, and that gain is counted. One that runs out of steps may have up to 50 meV left. The size correction (after Kumagai and Oba) uses a static permittivity of 26 to 41 by axis. Each of three sites of Nb had its own search through the charges. The numbers here are for the site Nb1, on which the defect costs least in r²SCAN, to within 0.1 eV, in mid-gap.", "VASP then relaxed the perfect cell and five of the defect's structures in HSE06, on the same lattice. The perfect cell's atoms moved by up to 0.02 Å, which gained 0.14 eV, and the defect's structures were given the same moves beforehand. The valence-band top is the perfect cell's highest level, moved by r²SCAN's step from its k-point to the true top. The gap of 5.11 eV is HSE06's by our DFT code on r²SCAN's structure, plus the 0.08 eV by which relaxing widened it at the cell's k-point. These values leave out spin–orbit coupling, which narrows the ground state's gap by 0.05 eV.", "With r²SCAN, VASP also relaxed the states that are stable or nearly so in a larger supercell, of 220 atoms whose images lie 13.6 Å apart, and corrected them likewise. That changed their energies by −0.04 eV at +4, +0.04 eV at +3, −0.13 eV at +2, −0.01 eV at +1 and 0.00 eV at 0. HSE06 wasn't run in that cell, and its energies at those charges are given the same changes.", "As the Fermi level rises through the gap, the defect's charge goes from +4 to +2, then 0. (+4/+2) lies 0.94 eV above the valence-band top and 4.18 eV below the conduction-band bottom. It takes more than one electron at once (negative U), and there the charge +3 lies 0.14 eV higher. (+2/0) lies 0.99 eV above the valence-band top and 4.13 eV below the conduction-band bottom. It takes more than one electron at once (negative U), and there the charge +1 lies 0.30 eV higher. No negative state was found to be stable in the gap.", "Counting from the valence-band top, the study from r²SCAN's energies, in HSE06's gap of 5.03 eV on r²SCAN's structure, has (+4/0) at 0.86 eV.", "At a charge of 0, it has 6 O at 1.89 to 2.09 Å, where Nb had 6 O at 1.87 to 2.12 Å. At a charge of +2, it has 6 O at 1.88 to 2.22 Å, where Nb had 6 O at 1.87 to 2.12 Å, and lies 0.3 Å off the site, and one O atom has moved 0.9 Å off its site. At a charge of +4, it has 5 O at 1.83 to 2.16 Å, where Nb had 6 O at 1.87 to 2.12 Å (of which 1 O is now 2.60 Å away), and lies 0.4 Å off the site, and one O atom has moved 1.7 Å off its site.", "The defect's own relaxation in HSE06 gained 0.07 eV at +4, 0.03 eV at +3, 0.05 eV at +2, 0.03 eV at +1 and 0.00 eV at 0.", "The following capture's numbers are only for information, and aren't settled, since one of its two states isn't counted as stable. At a charge of +2 the defect can capture an electron from the conduction-band bottom, which frees 3.83 eV. The atoms then move, by 6.5 amu^½ Å in mass-weighted distance, and give 3.49 eV to phonons, so the emission peaks at 0.34 eV. Of that relaxation, 0.25 eV is the correction for the cell's size, mostly for the ions' polarisation beyond it. The motion and its forces are only those within the cell. By the forces that set off that motion, the phonons' mean energy is 17 meV, and so the Huang–Rhys factor is 202. That makes the band 0.58 eV wide at half its height in the cold, and 1.02 eV at 300 K. The two states' parabolas cross 0.01 eV up, which is the classical barrier to capture without light. Any error in HSE06's gap passes into these energies. This capture is at the level (+2/+1), 1.28 eV above the valence-band top and 3.83 eV below the conduction-band bottom. That isn't among the levels above, since the state at a charge of +1 misses being stable by 0.30 eV where it comes nearest. In that state, with one unpaired electron and 75% of the atoms' spin on one O, it has 6 O at 1.88 to 2.12 Å, where Nb had 6 O at 1.87 to 2.12 Å.", "The levels on the other sites are only for information, and are from r²SCAN's energies in the first supercell, counted from HSE06's valence-band top. On Nb2 it costs as much in mid-gap, and has (+4/+3) at 0.74 eV; (+3/0) at 0.90 eV. On Nb3 it costs as much in mid-gap, and has (+4/+3) at 0.83 eV; (+3/0) at 0.90 eV.", "An electron that might trap itself beside it wasn't sought. This Ta has no valence electron left to give once the defect's charge is 0, so at +2 and +4 the further holes are on the host's atoms, some of which may have formed a new bond. Only the nearest neighbours are listed, so longer bonds may be left out. An element's sites are numbered in the order in which the structure lists them.", "In the study in r²SCAN, the last hole at a charge of +4 and +2 is bound hardly more deeply, if at all, than one that traps itself in the perfect crystal, which gains 0.73 eV with its self-interaction avoided. So it may belong or pass to the host, and those charges may not be stable. In such a compound of Nb and Ta, HSE06's gap may be too wide as well as too narrow, and the levels' depths err with it."]}, "run_times": {"this_property": ["Our DFT code, r²SCAN single point (20 atoms, 49 k-points): 5 s on 4 vCPUs (AMD EPYC 9R45).", "Our DFT code, HSE06 single point with band energies (20 atoms, 32 k-points, bands at 6 k-points): 65 s on 16 vCPUs (AMD EPYC).", "Our DFT code, r²SCAN single point with band energies (20 atoms, 108 k-points, bands at 4 k-points): 17 s on 4 vCPUs (AMD EPYC).", "Our DFT code, r²SCAN DFPT Γ-point phonons, permittivity and Born charges with their ground state (20 atoms, 49 k-points, further k-points of its own for the field's response): 37 s on 16 vCPUs (AMD EPYC).", "pydefect, finite-size charge corrections, 143 runs: 2 to 4 s each on 4 vCPUs, summing to 5.2 min.", "Its runs, timed or not, include those on the perfect crystal, and the semilocal search for the defect's structures."]}}